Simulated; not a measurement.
{"formula": "Ca5InAl2", "space_group": "I4/mcm", "property": "surface energy and work function", "of": {"face": "(1 0 1)", "termination": "half a plane of Ca, with Ca at 0.25 Å and Al at 0.79 Å beneath it as cut"}, "method": {"name": "r²SCAN on a slab", "program": "dft", "known_error": "In our r²SCAN tests on four faces of Fe and Ni, work functions were 0.25 to 1.0 eV too low, and Fe's mean surface energy matched measurement; other magnets' are untested."}, "notes": ["The slab was started in the crystal's magnetic order, and no other was tried at the face.", "The surface stress is rough: in our test on one face of a metal, it went from 0.8 to 1.9 N/m with the mesh and the thickness.", "The cut leaves half of one plane on each side, and a face that ends in a whole plane can have very different values.", "The cut breaks 11.4 Ca–Ca (3.65 to 4.11 Å), 8.5 Ca–Al (3.24 to 3.33 Å), 7.1 Ca–In (3.43 to 3.77 Å) and 1.4 Al–Al (2.55 Å) bonds per nm², for the two new faces together.", "The slab is bare and stoichiometric. A learned potential (PET-OMat) chose its cut and starting positions, from which r²SCAN relaxed it, with its middle held. A reconstruction may have been missed, and no other thickness was tried."], "caution": "The crystal's structure or ground state is in some doubt; see the notes after the results.", "values": {"surface_energy_J_per_m2": 0.82, "work_function_eV": 2.83, "tensile_surface_stress_averaged_over_directions_N_per_m": 0.4, "outer_atoms_move_out_from_slab_middle_A": {"Ca": -0.21}}, "structure": {"cell": {"a": 8.205, "c": 15.074}, "sites": [["Ca", "4c", 0, 0, 0], ["Ca", "16l", 0.177, 0.677, 0.1427], ["In", "4a", 0, 0, 0.25], ["Al", "8h", 0.3902, 0.8902, 0]], "relaxed_in": "r²SCAN", "starting_structure": "a calculated one from the Alexandria database", "slab": {"atoms": 64, "thickness_A": 14.4, "surface_cell": {"a": 9.51, "b": 15.0, "gamma": 99.3}}}, "ground_state": {"method": "r²SCAN", "program": "dft", "energy_above_hull_meV_per_atom": 25, "magnetic_order": "ferromagnetic", "kind_of_order_is_decided_in_this_method": false}, "notes_on_the_results": {"notes": ["Another cut of this face gives 0.75 J/m², as the mean of its two sides.", "Another cut of this face gives 0.77 J/m², as the mean of its two sides.", "The remaining notes are on the crystal's structure and ground state.", "The magnetic order is undecided, since no order with opposed spins was tried. DFT often gives a metal weak moments that the real one lacks, so this one's may not be real."]}, "run_times": {"this_property": ["The learned potential PET-OMat, first guess at the structure, which DFT may not use (16 atoms): 8 s on 4 vCPUs (AMD EPYC).", "The learned potential PET-OMat, screening and relaxations of candidate slabs, 3 runs (at most 96 atoms): from 67 s (1 face) to 7.9 min (14 faces) on 16 vCPUs (AMD EPYC), summing to 10 min.", "r²SCAN relaxation in a fixed cell, 7 runs (spin-polarised, cell with vacuum): from 56 s (32 atoms, 25 k-points, 5 steps) to 27 min (64 atoms, 12 k-points, 5 steps) on 16 vCPUs, summing to 71 min.", "r²SCAN single point, 12 runs (spin-polarised): from 1.9 min (16 atoms, 432 k-points) to 31 min (64 atoms, 24 k-points, cell with vacuum) on 16 vCPUs, summing to 1.9 h.", "Together these used 52 vCPU-hours.", "These runs were for 7 cuts of its faces together."]}}